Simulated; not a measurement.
{"material": "Zr₂Pd on AlAs(110)", "family": "metallic compounds on III–V and II–VI semiconductors", "design": {"semiconductor": "AlAs", "face": "(110)", "contact": "Zr2Pd"}, "name": "Zr₂Pd on AlAs(110)", "semiconductor": "AlAs", "semiconductor_face": "(110)", "contact": "Zr2Pd", "contact_structure": "relaxed from COD 1522408", "contact_space_group": "I4/mmm", "spin": "none, so any magnetic order is left out", "terminating_element": null, "segregated_element": null, "method": "Periodic cells of alternating semiconductor and contact, each with two interfaces and its own orientation of the contact, which takes the strain. The learned potential PET-MAD chose each cell's endings and arrangement. Our DFT code then relaxed all but the semiconductor's middle in r²SCAN (PAW, 480 eV). A barrier joins r²SCAN's Fermi level to the bulk's HSE06 band edges through the electrostatic potential in that middle, with spin–orbit coupling in the valence edge. It and the interface energy are means of the cell's two interfaces. The interface energy is against the bulk semiconductor and the strained contact, whose strain energy is the learned potential's, at the chemical potentials given, which are in the middle of any range that is left free, and against the pure element for any added atoms. That with no reservoir has each cell at the potentials that favour it least, of those that the two crystals allow. A relaxation has settled once its forces are under 0.12 eV/Å and the next step promises under 0.03 eV, or once they are under 0.35 eV/Å and two steps have gained under 0.03 eV.", "check_against_measurements": {"summary": "This method failed its comparison with measurements on such contacts. Against 47 published barriers of cleanly laid contacts on III–V crystals, nearly all pure metals and two on an antimony-covered face, it was 0.30 eV off (root mean square), and 0.19 eV too low on average. The difference between two contacts on one crystal was 0.22 eV off, which is worse than the 0.17 eV of predicting none, though the difference between two semiconductors under one metal did beat that. These compounds, the ordered alloys and interface energies are unchecked. So these values are this method's, and aren't known to be a real contact's.", "properties": {}}, "notes": ["arsenic's chemical potential is against its layers as r²SCAN relaxed them, which lie much further apart than in grey arsenic", "every interface is clean and at 0 K; the search lets the outer 3 to 4 Å of each crystal mix, which for a reactive metal can take up most or all of the contact, as that may be only 11 Å thick", "the search is short and can miss the lowest arrangement, and the barriers have no image lowering or band bending", "the k-mesh is shifted to leave out the zone's centre, so states at a band's very edge aren't sampled; a negative barrier means that the Fermi level lies in the band, and its size is rough", "VASP supplied the band edges' small steps from the k-mesh to the true extrema, and the spin–orbit shift"], "caution": "Some of these results are doubtful; see the notes after them.", "electron_barrier_eV": 0.53, "hole_barrier_eV": 1.46, "hse06_band_gap_eV": 1.99, "interface_energy_J_per_m2": 0.23, "interface_energy_with_no_reservoir_J_per_m2": 0.78, "values_are": "means over the cells", "cells_without_a_result": 0, "barrier_standard_error_eV": 0.1, "barrier_standard_error_is": "from the 0.14 eV by which such a contact's cells usually scatter", "chemical_potentials_against_the_elements_eV": {"Al": -0.63, "As": -0.63, "Zr": -0.38, "Pd": -0.75}, "cells": [{"contact_face": "(001)", "contact_strains_percent": [4.3, -1.7], "area_angstrom2": 68.4, "formula": "Al33As41Pd18Zr37", "electron_barrier_eV": 0.52, "hole_barrier_eV": 1.48, "interface_energy_J_per_m2": 0.04, "rough_electron_barriers_at_the_semiconductors_upper_and_lower_faces_from_the_field_in_its_middle_eV": [0.58, 0.45], "k_mesh": [4, 4, 1], "largest_force_eV_per_angstrom": 0.052, "relaxation_settled": true, "thickest_mixed_layer_angstrom": 2.1, "contact_atoms": 55, "contact_atoms_over_3.6_angstrom_from_the_semiconductors": 31, "structure_from_the_learned_potential": {"lattice_angstrom": [[4.014, 5.676, 0.0], [-8.028, 5.676, 0.0], [-1.401, -1.089, 41.017]], "species": ["Pd", "Pd", "Pd", "Pd", "Pd", "Pd", "Zr", "Zr", "Zr", "Zr", "Zr", "As", "Zr", "As", "As", "As", "Zr", "As", "As", "Al", "Al", "As", "Al", "Al", "Al", "As", "Al", "As", "As", "Al", "As", "Al", "As", "Al", "As", "Al", "As", "Al", "As", "Al", "As", "Al", "As", "Al", "As", "Al", "As", "Al", "As", "Al", "As", "Al", "As", "Al", "As", "Al", "As", "Al", "As", "Al", "As", "Al", "As", "Al", "As", "Al", "As", "Al", "As", "Al", "As", "As", "As", "As", "Al", "Al", "Al", "Al", "Al", "Al", "As", "As", "As", "As", "As", "As", "Zr", "Zr", "Zr", "Zr", "Zr", "Zr", "As", "Pd", "Pd", "Pd", "Pd", "Pd", "Pd", "Zr", "Zr", "Zr", "Zr", "Zr", "Zr", "Zr", "Zr", "Zr", "Zr", "Zr", "Zr", "Pd", "Pd", "Pd", "Pd", "Pd", "Pd", "Zr", "Zr", "Zr", "Zr", "Zr", "Zr", "Zr", "Zr", "Zr", "Zr", "Zr", "Zr"], "cartesian_positions_angstrom": [[-1.565, 8.128, -15.45], [-4.057, 9.755, -15.429], [-3.577, 5.823, -15.476], [1.117, 6.607, -15.204], [-5.992, 7.477, -15.234], [-0.611, 3.092, -15.0], [-5.751, 4.796, -13.932], [-1.388, 5.474, -13.882], [1.909, 4.57, -13.718], [-2.608, 2.653, -12.828], [-4.018, 7.718, -13.199], [-1.269, 7.923, -12.917], [0.578, 1.638, -12.792], [-3.596, 5.142, -12.272], [-3.943, 10.307, -12.168], [-0.13, 4.095, -11.939], [-1.662, 9.714, -10.918], [1.937, 7.196, -10.266], [-5.995, 7.161, -10.266], [3.936, 5.809, -9.968], [0.067, 5.598, -9.999], [-1.803, 7.216, -9.854], [-3.832, 5.994, -9.919], [-2.005, 2.794, -8.105], [-6.031, 8.453, -8.092], [-4.024, 9.934, -8.059], [-1.97, 8.572, -7.896], [-3.979, 4.3, -8.099], [0.011, 4.205, -8.005], [-4.014, 5.676, -6.021], [-2.007, 7.095, -6.021], [-8.028, 5.676, -6.021], [-6.021, 7.095, -6.021], [0.0, 5.676, -6.021], [-2.007, 1.419, -6.021], [-2.007, 8.514, -4.014], [-4.014, 4.257, -4.014], [-6.021, 8.514, -4.014], [-4.014, 9.934, -4.014], [-2.007, 2.838, -4.014], [0.0, 4.257, -4.014], [-4.014, 5.676, -2.007], [-2.007, 7.095, -2.007], [0.0, 0.0, -2.007], [-6.021, 7.095, -2.007], [0.0, 5.676, -2.007], [-2.007, 1.419, -2.007], [-2.007, 8.514, 0.0], [-4.014, 4.257, 0.0], [-6.021, 8.514, 0.0], [-4.014, 9.934, 0.0], [-2.007, 2.838, 0.0], [0.0, 4.257, 0.0], [-4.014, 5.676, 2.007], [-2.007, 7.095, 2.007], [-8.028, 5.676, 2.007], [-6.021, 7.095, 2.007], [0.0, 5.676, 2.007], [-2.007, 1.419, 2.007], [-2.007, 8.514, 4.014], [-4.014, 4.257, 4.014], [2.007, 2.838, 4.014], [-4.014, 9.934, 4.014], [-2.007, 2.838, 4.014], [0.0, 4.257, 4.014], [-4.014, 5.676, 6.021], [-2.007, 7.095, 6.021], [-8.028, 5.676, 6.021], [-6.021, 7.095, 6.021], [0.0, 5.676, 6.021], [-2.007, 1.419, 6.021], [-4.011, 9.866, 7.977], [-0.028, 4.237, 8.001], [-4.0, 4.253, 8.026], [-1.976, 8.51, 8.023], [-2.008, 2.806, 8.043], [-6.066, 8.504, 8.063], [-4.034, 5.878, 9.851], [-3.96, 11.277, 9.926], [0.016, 5.622, 9.996], [2.049, 7.037, 10.079], [-1.947, 7.207, 10.113], [-6.081, 7.228, 10.188], [-4.285, 10.072, 12.039], [-0.261, 4.132, 11.981], [-4.373, 4.851, 12.02], [-2.6, 2.84, 12.278], [-1.985, 6.11, 12.564], [0.174, 1.468, 12.612], [-4.893, 7.455, 12.867], [1.62, 5.331, 13.51], [-2.267, 9.788, 13.784], [-0.333, 7.585, 14.074], [-3.639, 4.69, 14.504], [-1.941, 2.362, 15.02], [-5.261, 9.044, 15.177], [-2.894, 7.282, 15.159], [-7.678, 6.157, 15.184], [-0.605, 5.316, 15.236], [2.128, 5.757, 16.715], [-3.17, 9.534, 16.892], [-0.528, 7.753, 16.798], [0.242, 2.959, 16.474], [-5.19, 6.531, 16.509], [-2.572, 4.763, 16.929], [-0.166, 5.235, 18.699], [-5.578, 9.018, 18.679], [-2.907, 7.164, 18.806], [-2.115, 2.413, 18.753], [-7.537, 6.281, 18.717], [-4.878, 4.353, 18.897], [-2.38, 4.796, 20.432], [0.156, 2.99, 20.497], [-5.246, 6.791, 20.492], [-0.45, 7.54, 20.352], [2.101, 5.695, 20.322], [-3.31, 9.56, 20.406], [-0.125, 5.34, 22.186], [-5.582, 9.122, 22.092], [-2.76, 7.196, 22.088], [-2.21, 2.378, 22.134], [-7.645, 6.235, 22.062], [-4.832, 4.295, 22.038], [-2.478, 4.808, 24.008], [0.078, 2.901, 24.128], [-5.212, 6.709, 23.863], [-0.468, 7.822, 24.379], [2.19, 5.6, 24.384], [-3.19, 9.572, 23.974]]}, "structure_relaxed_in_r2scan": {"lattice_angstrom": [[4.014, 5.676, 0.0], [-8.028, 5.676, 0.0], [-1.282, -1.109, 41.018]], "species": ["Pd", "Pd", "Pd", "Pd", "Pd", "Pd", "Zr", "Zr", "Zr", "Zr", "Zr", "As", "Zr", "As", "As", "As", "Zr", "As", "As", "Al", "Al", "As", "Al", "Al", "Al", "As", "Al", "As", "As", "Al", "As", "Al", "As", "Al", "As", "Al", "As", "Al", "As", "Al", "As", "Al", "As", "Al", "As", "Al", "As", "Al", "As", "Al", "As", "Al", "As", "Al", "As", "Al", "As", "Al", "As", "Al", "As", "Al", "As", "Al", "As", "Al", "As", "Al", "As", "Al", "As", "As", "As", "As", "Al", "Al", "Al", "Al", "Al", "Al", "As", "As", "As", "As", "As", "As", "Zr", "Zr", "Zr", "Zr", "Zr", "Zr", "As", "Pd", "Pd", "Pd", "Pd", "Pd", "Pd", "Zr", "Zr", "Zr", "Zr", "Zr", "Zr", "Zr", "Zr", "Zr", "Zr", "Zr", "Zr", "Pd", "Pd", "Pd", "Pd", "Pd", "Pd", "Zr", "Zr", "Zr", "Zr", "Zr", "Zr", "Zr", "Zr", "Zr", "Zr", "Zr", "Zr"], "cartesian_positions_angstrom": [[-1.605, 8.229, -15.564], [-4.128, 9.815, -15.473], [-3.647, 5.876, -15.492], [0.961, 6.627, -15.315], [-6.081, 7.524, -15.288], [-0.674, 3.016, -14.881], [-5.804, 4.888, -13.914], [-1.436, 5.504, -13.904], [1.871, 4.658, -13.762], [-2.588, 2.626, -12.848], [-4.13, 7.718, -13.186], [-1.295, 7.989, -13.046], [0.559, 1.668, -12.713], [-3.614, 5.12, -12.283], [-4.002, 10.324, -12.171], [-0.131, 4.153, -11.955], [-1.699, 9.704, -10.962], [1.99, 7.201, -10.253], [-5.951, 7.182, -10.25], [3.987, 5.813, -9.952], [0.102, 5.624, -9.998], [-1.785, 7.2, -9.85], [-3.808, 5.98, -9.932], [-1.993, 2.798, -8.116], [-6.016, 8.458, -8.098], [-4.002, 9.931, -8.044], [-1.947, 8.566, -7.906], [-3.967, 4.304, -8.08], [0.028, 4.214, -8.0], [-4.014, 5.676, -6.021], [-2.007, 7.095, -6.021], [-8.028, 5.676, -6.021], [-6.021, 7.095, -6.021], [0.0, 5.676, -6.021], [-2.007, 1.419, -6.021], [-2.007, 8.514, -4.014], [-4.014, 4.257, -4.014], [-6.021, 8.514, -4.014], [-4.014, 9.934, -4.014], [-2.007, 2.838, -4.014], [0.0, 4.257, -4.014], [-4.014, 5.676, -2.007], [-2.007, 7.095, -2.007], [0.0, 0.0, -2.007], [-6.021, 7.095, -2.007], [0.0, 5.676, -2.007], [-2.007, 1.419, -2.007], [-2.007, 8.514, 0.0], [-4.014, 4.257, 0.0], [-6.021, 8.514, 0.0], [-4.014, 9.934, 0.0], [-2.007, 2.838, 0.0], [0.0, 4.257, 0.0], [-4.014, 5.676, 2.007], [-2.007, 7.095, 2.007], [-8.028, 5.676, 2.007], [-6.021, 7.095, 2.007], [0.0, 5.676, 2.007], [-2.007, 1.419, 2.007], [-2.007, 8.514, 4.014], [-4.014, 4.257, 4.014], [2.007, 2.838, 4.014], [-4.014, 9.934, 4.014], [-2.007, 2.838, 4.014], [0.0, 4.257, 4.014], [-4.014, 5.676, 6.021], [-2.007, 7.095, 6.021], [-8.028, 5.676, 6.021], [-6.021, 7.095, 6.021], [0.0, 5.676, 6.021], [-2.007, 1.419, 6.021], [-4.028, 9.853, 7.965], [-0.029, 4.229, 7.98], [-4.006, 4.249, 8.01], [-1.984, 8.503, 8.041], [-2.011, 2.801, 8.064], [-6.079, 8.484, 8.087], [-4.033, 5.854, 9.859], [-3.994, 11.247, 9.929], [-0.008, 5.604, 9.991], [2.02, 7.043, 10.088], [-1.96, 7.189, 10.115], [-6.1, 7.183, 10.186], [-4.318, 10.025, 12.045], [-0.245, 4.125, 11.98], [-4.387, 4.809, 12.012], [-2.58, 2.836, 12.315], [-2.008, 6.088, 12.59], [0.11, 1.376, 12.609], [-4.94, 7.42, 12.894], [1.587, 5.26, 13.586], [-2.267, 9.771, 13.79], [-0.36, 7.577, 14.056], [-3.64, 4.667, 14.492], [-1.957, 2.422, 15.087], [-5.176, 9.072, 15.221], [-2.9, 7.265, 15.194], [-7.696, 6.164, 15.19], [-0.525, 5.37, 15.345], [2.138, 5.776, 16.764], [-3.142, 9.606, 16.897], [-0.495, 7.817, 16.805], [0.258, 2.957, 16.496], [-5.194, 6.553, 16.496], [-2.561, 4.768, 16.907], [-0.175, 5.265, 18.682], [-5.561, 9.002, 18.676], [-2.904, 7.19, 18.74], [-2.103, 2.435, 18.762], [-7.508, 6.306, 18.722], [-4.856, 4.423, 18.914], [-2.379, 4.89, 20.45], [0.192, 3.061, 20.499], [-5.147, 6.848, 20.512], [-0.523, 7.551, 20.318], [2.078, 5.658, 20.261], [-3.279, 9.534, 20.397], [-0.115, 5.404, 22.161], [-5.558, 9.17, 22.082], [-2.737, 7.261, 22.118], [-2.21, 2.409, 22.059], [-7.629, 6.262, 22.01], [-4.835, 4.322, 22.024], [-2.463, 4.821, 23.949], [0.076, 2.906, 24.104], [-5.195, 6.739, 23.859], [-0.401, 7.864, 24.33], [2.174, 5.661, 24.322], [-3.17, 9.652, 23.989]]}}, {"contact_face": "(101)", "contact_strains_percent": [0.4, -3.7], "area_angstrom2": 91.1, "formula": "Al48As51Pd20Zr49", "electron_barrier_eV": 0.54, "hole_barrier_eV": 1.45, "interface_energy_J_per_m2": 0.42, "rough_electron_barriers_at_the_semiconductors_upper_and_lower_faces_from_the_field_in_its_middle_eV": [0.36, 0.72], "k_mesh": [4, 4, 1], "largest_force_eV_per_angstrom": 0.1, "relaxation_settled": true, "thickest_mixed_layer_angstrom": 3.5, "contact_atoms": 69, "contact_atoms_over_3.6_angstrom_from_the_semiconductors": 32, "structure_from_the_learned_potential": {"lattice_angstrom": [[8.028, 5.676, 0.0], [-8.028, 5.676, 0.0], [-1.255, 3.63, 39.109]], "species": ["Zr", "Zr", "Zr", "Zr", "Zr", "Zr", "Zr", "Zr", "Zr", "Zr", "Pd", "Pd", "Pd", "Pd", "As", "Pd", "Zr", "Zr", "Zr", "Zr", "Al", "As", "As", "Zr", "Zr", "Zr", "As", "As", "As", "As", "Al", "Al", "Al", "Al", "Al", "Al", "Al", "Al", "As", "As", "As", "As", "Al", "As", "Al", "As", "Al", "As", "Al", "As", "Al", "As", "Al", "As", "Al", "As", "Al", "As", "Al", "As", "Al", "As", "Al", "As", "Al", "As", "Al", "As", "Al", "As", "Al", "As", "Al", "As", "Al", "As", "Al", "As", "Al", "As", "Al", "As", "Al", "As", "Al", "As", "Al", "As", "Al", "As", "Al", "As", "Al", "As", "Al", "As", "Al", "As", "As", "As", "As", "Al", "Al", "Al", "Al", "As", "Al", "Al", "Al", "As", "As", "As", "As", "Al", "Zr", "Zr", "Al", "Zr", "Al", "As", "Al", "As", "As", "Zr", "Zr", "Zr", "Zr", "As", "Zr", "Zr", "Zr", "Zr", "Zr", "Pd", "Pd", "Pd", "Pd", "Pd", "Zr", "Zr", "Zr", "Zr", "Zr", "Zr", "Zr", "Zr", "Zr", "Zr", "Pd", "Pd", "Pd", "Pd", "Pd", "Zr", "Zr", "Zr", "Zr", "Zr", "Zr", "Zr", "Zr", "Zr", "Zr", "Pd", "Pd", "Pd", "Pd", "Pd"], "cartesian_positions_angstrom": [[0.773, 0.868, -16.154], [-0.637, 6.559, -16.113], [2.617, 6.539, -16.053], [-3.956, 6.524, -16.043], [5.697, 6.515, -15.986], [0.962, 8.772, -14.932], [-3.9, 3.452, -14.861], [-0.679, 3.316, -14.842], [2.453, 3.038, -14.862], [-2.381, 8.798, -14.775], [-0.602, 10.849, -14.134], [1.039, 5.55, -14.112], [-5.793, 5.606, -14.142], [-2.186, 5.578, -14.143], [4.083, 5.285, -13.896], [5.721, 7.118, -13.229], [2.833, 7.4, -12.627], [-0.557, 7.225, -12.6], [0.521, 1.536, -12.536], [-3.914, 7.04, -12.529], [0.654, 9.75, -12.214], [-4.906, 4.373, -12.124], [0.102, 4.298, -12.09], [2.719, 4.038, -11.969], [-2.4, 3.684, -11.869], [-2.158, 10.068, -11.796], [6.069, 7.062, -10.306], [-2.051, 7.354, -10.229], [-5.862, 7.352, -10.204], [1.873, 7.027, -10.104], [0.179, 11.328, -10.082], [-4.015, 5.685, -9.984], [-0.133, 5.645, -9.953], [3.982, 5.595, -9.985], [-2.012, 2.71, -8.087], [1.982, 8.458, -8.067], [-1.996, 8.552, -8.02], [2.029, 2.866, -8.015], [-4.004, 4.189, -8.06], [0.039, 9.964, -8.046], [-0.057, 4.19, -8.004], [4.027, 4.266, -7.953], [-4.014, 5.676, -6.021], [2.007, 7.095, -6.021], [0.0, 0.0, -6.021], [-2.007, 7.095, -6.021], [0.0, 5.676, -6.021], [-2.007, 1.419, -6.021], [4.014, 5.676, -6.021], [2.007, 1.419, -6.021], [-2.007, 8.514, -4.014], [-4.014, 4.257, -4.014], [2.007, 2.838, -4.014], [0.0, 9.934, -4.014], [2.007, 8.514, -4.014], [0.0, 4.257, -4.014], [-2.007, 2.838, -4.014], [4.014, 4.257, -4.014], [0.0, 0.0, -2.007], [-2.007, 7.095, -2.007], [4.014, 5.676, -2.007], [2.007, 1.419, -2.007], [-4.014, 5.676, -2.007], [2.007, 7.095, -2.007], [0.0, 5.676, -2.007], [-2.007, 1.419, -2.007], [2.007, 2.838, 0.0], [0.0, 9.934, 0.0], [-2.007, 2.838, 0.0], [4.014, 4.257, 0.0], [-2.007, 8.514, 0.0], [-4.014, 4.257, 0.0], [2.007, 8.514, 0.0], [0.0, 4.257, 0.0], [4.014, 5.676, 2.007], [2.007, 1.419, 2.007], [0.0, 5.676, 2.007], [-2.007, 1.419, 2.007], [0.0, 0.0, 2.007], [-2.007, 7.095, 2.007], [-4.014, 5.676, 2.007], [2.007, 7.095, 2.007], [-2.007, 2.838, 4.014], [4.014, 4.257, 4.014], [2.007, 8.514, 4.014], [0.0, 4.257, 4.014], [2.007, 2.838, 4.014], [0.0, 9.934, 4.014], [-2.007, 8.514, 4.014], [-4.014, 4.257, 4.014], [0.0, 5.676, 6.021], [-2.007, 1.419, 6.021], [-4.014, 5.676, 6.021], [2.007, 7.095, 6.021], [4.014, 5.676, 6.021], [2.007, 1.419, 6.021], [0.0, 0.0, 6.021], [-2.007, 7.095, 6.021], [-0.033, 9.956, 7.929], [0.017, 4.188, 8.028], [-4.017, 4.197, 8.032], [1.949, 8.556, 7.979], [-2.017, 8.551, 7.986], [2.045, 2.83, 8.04], [-1.998, 2.793, 8.038], [4.016, 4.351, 8.193], [-0.075, 11.112, 10.066], [-4.065, 5.621, 10.029], [0.107, 5.569, 10.041], [-1.902, 7.1, 10.014], [6.051, 7.051, 10.084], [1.826, 7.36, 10.113], [-6.152, 7.017, 10.171], [3.795, 5.826, 10.541], [-4.042, 8.668, 10.655], [-3.92, 3.036, 11.183], [-0.249, 8.817, 11.272], [-0.088, 2.861, 11.475], [1.788, 10.278, 11.943], [5.736, 4.407, 12.206], [2.349, 4.494, 12.272], [-3.7, 5.407, 12.532], [-0.177, 5.368, 12.533], [-1.975, 7.404, 13.029], [1.585, 7.414, 13.023], [-5.622, 7.292, 13.191], [5.034, 6.876, 13.302], [-0.304, 1.722, 13.886], [-0.262, 9.901, 14.169], [-1.94, 4.022, 14.161], [-5.001, 3.937, 14.392], [4.245, 3.897, 14.423], [1.097, 4.12, 14.679], [2.968, 6.295, 15.2], [-0.455, 6.435, 15.203], [-3.581, 6.323, 15.261], [-6.62, 5.946, 15.645], [5.925, 5.832, 15.75], [1.273, 8.179, 16.468], [-1.956, 8.278, 16.485], [4.492, 8.136, 16.617], [-0.417, 2.365, 16.637], [2.825, 2.434, 16.674], [-1.904, 4.979, 17.417], [1.21, 4.899, 17.654], [-5.083, 4.888, 17.62], [4.33, 4.875, 17.658], [-0.322, 10.52, 17.641], [6.027, 6.892, 18.68], [1.238, 1.286, 18.698], [2.841, 7.132, 18.75], [-3.494, 7.058, 18.661], [-0.35, 7.145, 18.589], [-1.957, 9.168, 19.853], [1.278, 9.176, 19.881], [2.808, 3.418, 19.903], [-3.494, 3.502, 19.877], [-0.412, 3.462, 19.815], [-1.964, 6.028, 20.811], [1.213, 5.933, 20.821], [-5.128, 5.985, 20.887], [4.444, 5.906, 20.868], [7.691, 5.967, 20.852], [-2.04, 2.207, 22.182], [1.195, 2.339, 22.124], [2.863, 7.92, 21.979], [-3.508, 8.051, 22.163], [-0.3, 7.984, 22.165]]}, "structure_relaxed_in_r2scan": {"lattice_angstrom": [[8.028, 5.676, 0.0], [-8.028, 5.676, 0.0], [-1.242, 3.415, 39.08]], "species": ["Zr", "Zr", "Zr", "Zr", "Zr", "Zr", "Zr", "Zr", "Zr", "Zr", "Pd", "Pd", "Pd", "Pd", "As", "Pd", "Zr", "Zr", "Zr", "Zr", "Al", "As", "As", "Zr", "Zr", "Zr", "As", "As", "As", "As", "Al", "Al", "Al", "Al", "Al", "Al", "Al", "Al", "As", "As", "As", "As", "Al", "As", "Al", "As", "Al", "As", "Al", "As", "Al", "As", "Al", "As", "Al", "As", "Al", "As", "Al", "As", "Al", "As", "Al", "As", "Al", "As", "Al", "As", "Al", "As", "Al", "As", "Al", "As", "Al", "As", "Al", "As", "Al", "As", "Al", "As", "Al", "As", "Al", "As", "Al", "As", "Al", "As", "Al", "As", "Al", "As", "Al", "As", "Al", "As", "As", "As", "As", "Al", "Al", "Al", "Al", "As", "Al", "Al", "Al", "As", "As", "As", "As", "Al", "Zr", "Zr", "Al", "Zr", "Al", "As", "Al", "As", "As", "Zr", "Zr", "Zr", "Zr", "As", "Zr", "Zr", "Zr", "Zr", "Zr", "Pd", "Pd", "Pd", "Pd", "Pd", "Zr", "Zr", "Zr", "Zr", "Zr", "Zr", "Zr", "Zr", "Zr", "Zr", "Pd", "Pd", "Pd", "Pd", "Pd", "Zr", "Zr", "Zr", "Zr", "Zr", "Zr", "Zr", "Zr", "Zr", "Zr", "Pd", "Pd", "Pd", "Pd", "Pd"], "cartesian_positions_angstrom": [[0.754, 0.903, -16.2], [-0.646, 6.574, -16.094], [2.633, 6.606, -16.13], [-3.989, 6.574, -16.047], [5.697, 6.55, -16.159], [0.966, 8.749, -14.861], [-3.909, 3.432, -14.901], [-0.742, 3.292, -14.892], [2.384, 3.01, -14.724], [-2.359, 8.779, -14.712], [-0.616, 10.896, -14.172], [1.161, 5.598, -14.122], [-5.866, 5.684, -14.084], [-2.23, 5.566, -14.165], [4.004, 5.254, -13.915], [5.636, 7.133, -13.417], [2.804, 7.4, -12.58], [-0.508, 7.152, -12.557], [0.412, 1.522, -12.472], [-3.898, 7.062, -12.473], [0.656, 9.768, -12.207], [-4.897, 4.337, -12.213], [0.203, 4.22, -12.283], [2.794, 4.004, -11.821], [-2.346, 3.738, -11.906], [-2.134, 10.112, -11.812], [6.153, 7.161, -10.224], [-2.072, 7.646, -10.301], [-5.795, 7.244, -10.2], [1.74, 6.82, -10.118], [0.198, 11.328, -10.006], [-3.614, 5.588, -9.969], [-0.634, 5.457, -10.035], [4.049, 5.716, -9.957], [-1.998, 2.781, -8.048], [1.976, 8.376, -8.141], [-2.006, 8.597, -8.024], [2.022, 2.845, -8.072], [-4.043, 4.175, -8.012], [0.062, 9.932, -8.009], [-0.031, 4.217, -7.993], [4.005, 4.292, -7.959], [-4.014, 5.676, -6.021], [2.007, 7.095, -6.021], [0.0, 0.0, -6.021], [-2.007, 7.095, -6.021], [0.0, 5.676, -6.021], [-2.007, 1.419, -6.021], [4.014, 5.676, -6.021], [2.007, 1.419, -6.021], [-2.007, 8.514, -4.014], [-4.014, 4.257, -4.014], [2.007, 2.838, -4.014], [0.0, 9.934, -4.014], [2.007, 8.514, -4.014], [0.0, 4.257, -4.014], [-2.007, 2.838, -4.014], [4.014, 4.257, -4.014], [0.0, 0.0, -2.007], [-2.007, 7.095, -2.007], [4.014, 5.676, -2.007], [2.007, 1.419, -2.007], [-4.014, 5.676, -2.007], [2.007, 7.095, -2.007], [0.0, 5.676, -2.007], [-2.007, 1.419, -2.007], [2.007, 2.838, 0.0], [0.0, 9.934, 0.0], [-2.007, 2.838, 0.0], [4.014, 4.257, 0.0], [-2.007, 8.514, 0.0], [-4.014, 4.257, 0.0], [2.007, 8.514, 0.0], [0.0, 4.257, 0.0], [4.014, 5.676, 2.007], [2.007, 1.419, 2.007], [0.0, 5.676, 2.007], [-2.007, 1.419, 2.007], [0.0, 0.0, 2.007], [-2.007, 7.095, 2.007], [-4.014, 5.676, 2.007], [2.007, 7.095, 2.007], [-2.007, 2.838, 4.014], [4.014, 4.257, 4.014], [2.007, 8.514, 4.014], [0.0, 4.257, 4.014], [2.007, 2.838, 4.014], [0.0, 9.934, 4.014], [-2.007, 8.514, 4.014], [-4.014, 4.257, 4.014], [0.0, 5.676, 6.021], [-2.007, 1.419, 6.021], [-4.014, 5.676, 6.021], [2.007, 7.095, 6.021], [4.014, 5.676, 6.021], [2.007, 1.419, 6.021], [0.0, 0.0, 6.021], [-2.007, 7.095, 6.021], [-0.028, 9.958, 7.935], [0.022, 4.225, 7.995], [-4.004, 4.266, 8.047], [1.98, 8.575, 7.989], [-2.004, 8.54, 7.988], [2.033, 2.842, 8.042], [-1.992, 2.827, 8.028], [4.025, 4.328, 8.176], [-0.136, 11.12, 10.085], [-4.269, 5.617, 10.126], [0.141, 5.544, 10.065], [-1.828, 7.161, 10.053], [6.022, 7.103, 10.05], [1.875, 7.332, 10.092], [-6.3, 7.064, 10.226], [3.844, 5.86, 10.834], [-4.09, 8.648, 10.559], [-3.844, 3.065, 11.281], [-0.178, 8.782, 11.232], [-0.198, 2.836, 11.628], [1.84, 10.276, 11.95], [5.72, 4.44, 12.203], [2.282, 4.403, 12.281], [-3.639, 5.446, 12.589], [-0.136, 5.394, 12.57], [-1.962, 7.446, 13.032], [1.698, 7.364, 13.045], [-5.626, 7.288, 13.177], [5.054, 6.913, 13.451], [-0.305, 1.726, 14.039], [-0.246, 9.893, 14.145], [-1.913, 4.063, 14.276], [-4.941, 3.966, 14.456], [4.215, 3.932, 14.459], [1.07, 4.123, 14.738], [2.956, 6.339, 15.311], [-0.343, 6.563, 15.092], [-3.559, 6.452, 15.177], [-6.69, 5.925, 15.714], [5.983, 5.775, 15.842], [1.283, 8.186, 16.508], [-1.942, 8.25, 16.477], [4.542, 8.121, 16.689], [-0.444, 2.404, 16.754], [2.812, 2.394, 16.685], [-1.898, 4.996, 17.4], [1.221, 4.88, 17.672], [-5.07, 4.856, 17.631], [4.346, 4.812, 17.711], [-0.303, 10.476, 17.712], [6.022, 6.753, 18.779], [1.225, 1.266, 18.697], [2.849, 7.092, 18.67], [-3.499, 7.054, 18.596], [-0.329, 7.131, 18.549], [-1.954, 9.109, 19.874], [1.332, 9.104, 19.905], [2.78, 3.366, 19.913], [-3.481, 3.476, 19.854], [-0.43, 3.46, 19.822], [-1.947, 5.987, 20.729], [1.234, 5.909, 20.802], [-5.133, 5.954, 20.808], [4.42, 5.863, 20.883], [7.698, 5.897, 20.842], [-2.001, 1.964, 22.214], [1.188, 2.148, 22.22], [2.811, 7.608, 22.34], [-3.539, 7.912, 22.124], [-0.284, 7.798, 22.223]]}}], "notes_on_the_results": {"notes": ["in cell 1 the two interfaces together are rich in the semiconductor's anions, as the search could choose among a face's endings and add atoms; a real contact with fewer to draw on could have another barrier", "in all of its cells the two crystals have mixed, so the interface isn't abrupt: the barrier there is that of the mixed layer found, and not of the contact's own crystal and face, and the interface energy includes the heat of that reaction, as far as this thin cell and short search let it go", "the search could add or remove atoms at the chemical potentials given, as if from a reservoir, and the interface energy includes what that gained; had the two crystals been their only source, with pure elements left over, the same cells would give 0.78 J/m², or less if those elements reacted in turn"]}, "run_times": ["structure search with the learned potential PET-MAD, 3 runs (129 to 176 atoms): 587 to 980 s each on 16 vCPUs (AMD EPYC).", "r²SCAN relaxation in our DFT code, 2 runs (129 to 168 atoms): 239 to 454 s each on 16 vCPUs (AMD EPYC).", "r²SCAN single point in our DFT code (129 atoms): 1,553 s on 16 vCPUs (Intel Xeon).", "r²SCAN single point in our DFT code (168 atoms): 212 s on 60 vCPUs (AMD EPYC)."]}